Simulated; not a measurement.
{"film": "phosphosilicate glass with one P to eight Si", "guest": "Cu", "method": "Plane-wave PAW DFT in our DFT code, at Γ, in fixed periodic cells with one added atom of the guest. Many starts were proposed by a learned potential, and r²SCAN found every structure here, with a cutoff of 330 eV, coarse grids and a held total spin. Energies are single points at those structures, with a free spin and the program's search for lower electronic states, in r²SCAN, r²SCAN+rVV10 and PBEsol at 570 eV, and in HSE06 and DD-PBE0 at 510 eV. (The cutoffs are smooth, and the program's warnings quote their upper ends, 10% higher.) Another method may prefer another site, spin or path than r²SCAN's. DD-PBE0 is PBE0 with 1/ε∞ of exact exchange, here 0.46. A full shell with a wide gap was tested for a magnetic state only in r²SCAN. There is no spin–orbit coupling, and no thermal or zero-point term. A cell's highest filled and lowest empty Kohn–Sham levels are given where they lie at the guest, shifted for its images, which can put them outside the gap.", "cells": "The film is modelled by 5 periodic cells, with no surface, which were chosen from 12 for a low energy and a wide gap. Each was built from chosen groups, with no dangling bond, by Wooten, Winer and Weaire's bond switching on our own rough springs, at a chosen 2.2 g/cm³, so its chemistry is assumed, and a deposited film has more defects. The learned potential PET-MAD-S 1.6 then relaxed each, with or without a brief anneal, and kept whichever of 50 or more local disturbances lowered it, and r²SCAN+rVV10 relaxed it to zero stress. This record uses 3 of them.", "check_against_measurements": "We found no measured energy of solution or charge level to check these against. Ten ions' bonds in silica, two silicate glasses and As₂Se₃ were a mean of 3.7% from those in X-ray absorption, and mostly too long, which missed our mark of 3%. The measured ions have compensating charges nearby, which these lack, and six are in a glass of another composition.", "known_errors": "Cells scatter by a median 0.14 eV, and in 10 trials another seed's first search moved the stablest energy by a mean of 0.15 eV (each about 6% of a typical one), and at worst by 0.65 eV. In cells four times as large, 9 energies at charge +1 moved by a mean of 0.02 eV (about 1%), 16 at +2 by 0.10 eV (2%), and 10 at higher charges by 0.25 eV (5%), and at worst by 0.53 eV. About a tenth of charged sites have a potential that is centred away from the guest, and can be further off. VASP's r²SCAN, at the same structures, differed from 21 energies of solution by a mean of 0.04 eV (1.5%). A search twice as hard found a site over 0.1 eV lower for 16 of 81 charges, and ended that much higher for 3. Real films have rarer and deeper sites, and other defects, than a few small cells do, and their density may differ.", "film_alone": {"atoms_in_a_cell": {"Si": 32, "P": 4, "O": 74}, "density_g_per_cm3": 2.31, "r²SCAN_permittivity_at_Γ_as_a_median_of_three_cells": {"static": 4.0, "optical": 2.19}, "gap_at_Γ_eV": {"r²SCAN": 6.0, "r²SCAN+rVV10": 5.88, "PBEsol": 5.3, "HSE06": 7.1, "DD-PBE0": 10.04}}, "definitions": "An energy of solution is that of moving one atom from its own crystal (fcc Cu, relaxed in each semilocal method on a dense mesh), or from the vacuum, to the lowest site found in a cell. Any electrons go to or from the middle of that method's gap. A real contact sets another Fermi level, and each eV higher adds the charge × 1 eV, so a negative energy needn't mean that the metal dissolves. A charge is the whole cell's, and needn't be the guest's oxidation state. Its images are corrected by Kumagai and Oba's scheme. Charges from −1 to +2 were tried. A learned potential relaxed over 100 starts in a cell, in its voids and its bonds, and at each charge r²SCAN relaxed the lowest few and some others. In cell 2 r²SCAN also started from low sites found there for Cd. The guest replaces no atom, so a slow reaction with the film could end lower. A charge has values only if r²SCAN leaves no loose electron, hole or spin in the film in at least half of the cells, though the film's own bonds may take up or give a pair of electrons. A level under 0 or over the gap lies in a band. Two of the film's atoms count as bonded up to 0.33 Å over their covalent radii's sum, unless both are Si, Ge, B or P and they share two or more N, O or C neighbours. A bond is listed as broken or made only if their distance also changes by over 0.5 Å, and a metal's contacts with metals, Si or Ge aren't listed.", "stablest_charge_at_mid-gap": {"r²SCAN": "+1", "r²SCAN+rVV10": "+1", "PBEsol": "+1", "HSE06": "+1", "DD-PBE0": "+1"}, "its_mean_energy_of_solution_eV": {"from_its_crystal": {"r²SCAN": 1.54, "r²SCAN+rVV10": 1.47, "PBEsol": 1.7}, "from_the_free_atom": {"r²SCAN": -2.36, "r²SCAN+rVV10": -2.66, "PBEsol": -2.38, "HSE06": -2.17, "DD-PBE0": -2.6}}, "references'_moments_μB": {"the_free_atom": 1.0}, "mean_charge_levels_over_the_valence_edge_eV": {"r²SCAN": {"+2/+1": 0.42, "+1/−1": 3.61}, "r²SCAN+rVV10": {"+2/+1": 0.44, "+1/−1": 3.59}, "PBEsol": {"+2/+1": 0.02, "+1/−1": 3.19}, "HSE06": {"+2/+1": 1.19, "+1/−1": 4.6}, "DD-PBE0": {"+2/+1": 3.3, "+1/−1": 6.58}}, "methods_agree_on": {"the_stablest_charge": true, "the_sign_from_its_crystal": true, "the_sign_from_the_free_atom": true}, "by_charge": {"−1": {"mean_from_its_crystal_eV": {"r²SCAN": 2.75, "r²SCAN+rVV10": 2.78, "PBEsol": 2.78}, "mean_from_the_free_atom_eV": {"r²SCAN": -1.14, "r²SCAN+rVV10": -1.35, "PBEsol": -1.29, "HSE06": -0.08, "DD-PBE0": 0.52}, "r²SCAN_lowest_sites": {"cell 1": {"from_its_crystal_eV": 2.28, "charge_correction_in_that_eV": 0.3, "film's_bonds_changed": {"broken": {"P–O": 1}, "made": {"Si–O": 1}}, "neighbours_Å": "O 1.91, P 2.09, O 2.40", "guest's_Bader_charge_e": 0.45, "cell's_moment_μB": 0, "highest_filled_level": {"over_the_film's_valence_edge_eV": 3.02, "share_on_the_guest": 0.65}, "atoms_within_3.6_Å_of_the_guest_xyz": "O -0.65 0.21 -1.78; P -0.27 -0.64 1.97; O 1.94 1.00 -1.00; P -1.94 -0.55 -1.82; O 0.42 2.90 0.23; O -1.74 -2.02 -1.32; O -0.01 0.64 2.93; O 1.04 -1.58 2.39; O -2.98 0.04 -0.73; O -1.49 -1.33 2.44; Si 1.65 2.60 -0.77; O 1.68 -2.71 0.00"}, "cell 2": {"from_its_crystal_eV": 3.45, "charge_correction_in_that_eV": 0.37, "film's_bonds_changed": {"broken": {"P–O": 1}}, "neighbours_Å": "O 1.79, P 2.06", "guest's_Bader_charge_e": 0.41, "cell's_moment_μB": 0, "highest_filled_level": {"over_the_film's_valence_edge_eV": 3.22, "share_on_the_guest": 0.63}, "atoms_within_3.6_Å_of_the_guest_xyz": "O -1.66 -0.47 0.50; P 1.82 -0.29 -0.91; Si -1.75 -2.04 0.63; O 1.53 -1.74 -1.65; O -0.37 -2.86 1.12; O 2.99 -0.87 0.12; O 2.46 0.64 -1.88"}, "cell 3": {"from_its_crystal_eV": 2.53, "charge_correction_in_that_eV": 0.3, "film's_bonds_changed": {"broken": {"P–O": 1}, "made": {"Si–O": 1}}, "neighbours_Å": "O 1.78, P 2.05", "guest's_Bader_charge_e": 0.45, "cell's_moment_μB": 0, "highest_filled_level": {"over_the_film's_valence_edge_eV": 2.65, "share_on_the_guest": 0.8}, "atoms_within_3.6_Å_of_the_guest_xyz": "O 0.86 0.88 -1.28; P -1.10 -1.38 1.04; O -2.13 -1.92 -0.08; Si 1.67 2.19 -1.01; O -0.23 -2.70 1.34; O 2.30 -1.84 1.13; O -1.12 -1.56 -2.51; O -1.92 -1.08 2.27; O 2.13 2.40 0.59; O -1.77 2.87 -0.63; Si -1.82 -2.63 -1.51"}}}, "0": {"mean_from_its_crystal_eV": {"r²SCAN": 2.89, "r²SCAN+rVV10": 2.86, "PBEsol": 3.07}, "mean_from_the_free_atom_eV": {"r²SCAN": -1.01, "r²SCAN+rVV10": -1.28, "PBEsol": -1.0, "HSE06": -0.26, "DD-PBE0": -0.15}, "r²SCAN_lowest_sites": {"cell 1": {"from_its_crystal_eV": 2.76, "film's_bonds_changed": {"broken": {"P–O": 1}}, "neighbours_Å": "O 1.85, O 2.07, P 2.18, O 2.56", "guest's_Bader_charge_e": 0.8, "cell's_moment_μB": 1.0, "guest's_Hirshfeld_moment_μB": 0.49, "highest_filled_level": {"over_the_film's_valence_edge_eV": 1.28, "share_on_the_guest": 0.34}, "lowest_empty_level": {"over_the_film's_valence_edge_eV": 2.42, "share_on_the_guest": 0.5}, "atoms_within_3.6_Å_of_the_guest_xyz": "O -0.35 -0.84 -1.61; O 0.65 1.96 0.07; P -0.15 -1.31 1.74; O 2.21 0.24 -1.27; Si 2.02 1.81 -0.87; O -0.05 -0.18 2.86; P -1.60 -1.69 -1.74; O -2.70 -0.95 -0.79; O 1.26 -2.08 1.86; O -1.32 -2.19 1.93; O -1.34 -3.00 -0.91; Si -0.18 3.39 0.43; O -1.68 3.01 0.80"}, "cell 2": {"from_its_crystal_eV": 3.29, "film's_bonds_changed": "none", "neighbours_Å": "O 1.95", "guest's_Bader_charge_e": 0.14, "cell's_moment_μB": 1.0, "guest's_Hirshfeld_moment_μB": 0.6, "highest_filled_level": {"over_the_film's_valence_edge_eV": 4.3, "share_on_the_guest": 0.62}, "atoms_within_3.6_Å_of_the_guest_xyz": "O 1.04 -1.31 1.00; O 0.19 -0.76 -2.97; O 2.15 0.78 -2.14; P 0.84 -2.61 1.66; Si 0.84 0.71 -3.10; O -3.25 0.70 0.29; O -1.94 2.51 -1.11; O 2.05 1.73 2.15; O -0.28 2.73 2.14; O -0.33 1.81 -3.07"}, "cell 3": {"from_its_crystal_eV": 2.6, "film's_bonds_changed": {"broken": {"P–O": 1}}, "neighbours_Å": "O 1.78, O 1.90, P 2.21", "guest's_Bader_charge_e": 0.88, "cell's_moment_μB": 1.0, "guest's_Hirshfeld_moment_μB": 0.38, "highest_filled_level": {"over_the_film's_valence_edge_eV": 1.71, "share_on_the_guest": 0.3}, "lowest_empty_level": {"over_the_film's_valence_edge_eV": 3.17, "share_on_the_guest": 0.39}, "atoms_within_3.6_Å_of_the_guest_xyz": "O 1.32 1.09 -0.50; O -1.39 -1.16 0.56; P -0.83 -1.95 -0.62; O -0.14 2.32 1.77; Si 1.65 1.91 -1.80; O 2.04 0.83 2.30; O -0.19 -3.32 -0.14; O -2.01 -2.38 -1.57; O 0.08 -0.33 3.49; Si 1.45 2.34 2.18; O 0.32 2.53 -2.48"}}}, "+1": {"mean_from_its_crystal_eV": {"r²SCAN": 1.54, "r²SCAN+rVV10": 1.47, "PBEsol": 1.7}, "mean_from_the_free_atom_eV": {"r²SCAN": -2.36, "r²SCAN+rVV10": -2.66, "PBEsol": -2.38, "HSE06": -2.17, "DD-PBE0": -2.6}, "r²SCAN_lowest_sites": {"cell 1": {"from_its_crystal_eV": 1.62, "charge_correction_in_that_eV": 0.41, "film's_bonds_changed": "none", "neighbours_Å": "O 1.90, O 1.91, O 2.38", "guest's_Bader_charge_e": 0.73, "cell's_moment_μB": 0, "highest_filled_level": {"over_the_film's_valence_edge_eV": 1.2, "share_on_the_guest": 0.84}, "atoms_within_3.6_Å_of_the_guest_xyz": "O -1.27 -0.98 -1.01; O 0.90 1.24 1.13; O 1.75 -0.73 -1.44; P 0.39 0.97 2.50; O -1.95 1.83 0.49; P -1.57 -0.22 -2.26; O 0.30 -0.53 2.80; O -0.25 0.10 -3.03; O -0.36 2.76 -1.48; O -0.41 -2.71 1.59; Si -1.87 2.40 -1.04; O -2.31 1.13 -1.99; Si 1.34 -0.38 -2.97; Si 2.76 -1.68 -0.58; O 1.90 -2.75 0.25; O -1.03 1.59 2.79; Si -0.73 -1.82 2.88"}, "cell 2": {"from_its_crystal_eV": 1.63, "charge_correction_in_that_eV": 0.37, "film's_bonds_changed": {"broken": {"Si–O": 1}, "made": {"Si–O": 1}}, "neighbours_Å": "O 1.84, O 1.93", "guest's_Bader_charge_e": 0.76, "cell's_moment_μB": 0, "highest_filled_level": {"over_the_film's_valence_edge_eV": 0.9, "share_on_the_guest": 0.9}, "atoms_within_3.6_Å_of_the_guest_xyz": "O 0.28 -0.68 1.69; O -0.48 0.75 -1.71; O -2.00 1.63 1.24; Si -2.07 0.36 -2.12; O -2.92 0.54 -0.74; O 1.93 1.69 -1.80; Si 0.55 1.64 -2.67; P 0.74 -1.79 2.55; O 0.40 2.37 2.34; O -2.08 -1.15 -2.59"}, "cell 3": {"from_its_crystal_eV": 1.37, "charge_correction_in_that_eV": 0.36, "film's_bonds_changed": {"broken": {"Si–O": 1}, "made": {"Si–O": 1}}, "neighbours_Å": "O 1.95, O 2.09, O 2.22, O 2.41", "guest's_Bader_charge_e": 0.79, "cell's_moment_μB": 0, "highest_filled_level": {"over_the_film's_valence_edge_eV": 2.52, "share_on_the_guest": 0.87}, "atoms_within_3.6_Å_of_the_guest_xyz": "O -1.22 -0.28 1.50; O 1.68 -0.20 1.23; O 1.29 0.66 -1.68; O -0.48 2.37 -0.04; O -0.70 -0.70 -2.63; P 2.52 1.01 1.34; Si 0.42 0.41 -3.05; P -1.20 -1.25 2.61; O 1.71 2.33 1.53; Si 2.92 0.56 -1.44; Si 0.82 3.20 0.46; O 0.16 -1.97 2.82; O -1.68 -3.08 -0.05; O 1.04 -3.35 -0.13; O 3.32 1.25 0.01; Si -1.98 2.95 0.19"}}}, "+2": {"mean_from_its_crystal_eV": {"r²SCAN": 4.13, "r²SCAN+rVV10": 3.97, "PBEsol": 4.33}, "mean_from_the_free_atom_eV": {"r²SCAN": 0.23, "r²SCAN+rVV10": -0.16, "PBEsol": 0.26, "HSE06": 0.19, "DD-PBE0": -0.88}, "r²SCAN_lowest_sites": {"cell 1": {"from_its_crystal_eV": 4.5, "charge_correction_in_that_eV": 1.66, "film's_bonds_changed": "none", "neighbours_Å": "O 1.86, O 1.89, O 2.08, O 2.33", "guest's_Bader_charge_e": 1.29, "cell's_moment_μB": 1.0, "guest's_Hirshfeld_moment_μB": 0.73, "lowest_empty_level": {"over_the_film's_valence_edge_eV": -1.21, "share_on_the_guest": 0.71}, "atoms_within_3.6_Å_of_the_guest_xyz": "O -1.36 -0.60 -1.11; O 0.83 1.16 1.23; O 1.54 -0.31 -1.36; O -0.17 -1.83 1.43; O -1.92 2.04 0.35; P -1.67 0.17 -2.39; P 0.20 1.40 2.58; Si 2.75 -1.24 -0.65; O -0.48 0.14 3.09; O 2.00 -2.42 0.14; O -0.32 0.50 -3.09; Si 1.27 0.05 -2.97; Si -0.91 -1.41 2.83; Si 0.77 -3.11 0.92; O 3.43 -0.26 0.43; O -0.45 3.11 -1.58; O -2.40 1.50 -2.11; Si -1.95 2.76 -1.14"}, "cell 2": {"from_its_crystal_eV": 4.37, "charge_correction_in_that_eV": 1.52, "film's_bonds_changed": {"broken": {"Si–O": 1}, "made": {"Si–O": 2}}, "neighbours_Å": "O 1.83, O 1.85, O 2.07, O 2.41", "guest's_Bader_charge_e": 1.26, "cell's_moment_μB": 1.0, "guest's_Hirshfeld_moment_μB": 0.69, "lowest_empty_level": {"over_the_film's_valence_edge_eV": -0.42, "share_on_the_guest": 0.68}, "atoms_within_3.6_Å_of_the_guest_xyz": "O -1.63 -0.82 -0.16; O 1.38 1.02 0.67; O -0.27 0.08 2.05; O 0.91 -0.35 -2.20; Si 0.40 1.65 2.13; O -0.55 2.49 1.13; P -1.89 -2.08 0.63; O -0.78 -2.34 1.72; Si 2.37 1.93 -0.30; Si 0.03 -1.36 2.78; O 0.50 -2.76 -1.39; O 1.60 2.11 -1.70; Si 1.06 1.16 -2.88; Si 1.59 -1.88 -2.20; O 1.64 -1.38 2.89"}, "cell 3": {"from_its_crystal_eV": 3.51, "charge_correction_in_that_eV": 1.55, "film's_bonds_changed": {"broken": {"Si–O": 1}, "made": {"Si–O": 1}}, "neighbours_Å": "O 1.87, O 1.91, O 2.07, O 2.26", "guest's_Bader_charge_e": 1.32, "cell's_moment_μB": 1.0, "guest's_Hirshfeld_moment_μB": 0.72, "lowest_empty_level": {"over_the_film's_valence_edge_eV": -0.68, "share_on_the_guest": 0.71}, "atoms_within_3.6_Å_of_the_guest_xyz": "O -1.21 -0.42 1.36; O 1.50 -0.21 1.17; O 1.15 0.50 -1.64; O -0.57 2.19 -0.03; O -0.85 -0.78 -2.61; P 2.43 0.97 1.30; Si 0.29 0.30 -3.09; P -1.25 -1.39 2.52; O 1.63 2.29 1.48; Si 2.83 0.43 -1.48; Si 0.71 3.13 0.40; O 3.22 1.14 -0.02; O 0.11 -2.08 2.75; Si -2.10 2.84 0.17; O 0.96 -3.45 -0.21; O -1.73 -3.14 -0.17"}}}}, "run_times": ["the guest's starting places, by geometry alone, 3 runs: 10 s each on 4 vCPUs (AMD EPYC).", "relaxations with a learned potential, and not DFT, 24 runs (111 atoms): 5 to 30 s each on one shared H100.", "relaxations at each charge, in r²SCAN at the searches' cutoff, in our DFT code, 3 runs (111 atoms): 85 to 94 s each on one H200.", "single points in r²SCAN, then r²SCAN+rVV10, then PBEsol, with the search for lower states, in our DFT code, 15 runs (110 to 111 atoms): 50 to 136 s each on 8 vCPUs (AMD EPYC).", "single points in HSE06, then DD-PBE0, with the search for lower states, in our DFT code, 15 runs (110 to 111 atoms): 14 to 35 s each on one H200.", "relaxations of the film with the guest taken out, in r²SCAN at the searches' cutoff, in our DFT code, 3 runs (110 atoms): 306 to 447 s each on 4 vCPUs (AMD EPYC).", "relaxations at each charge, in r²SCAN at the searches' cutoff, in our DFT code, 6 runs (111 atoms): 41 to 435 s each on 4 vCPUs (AMD EPYC, AMD EPYC 9755).", "single points in r²SCAN, with the search for lower states, in our DFT code, 2 runs (110 atoms): 62 to 77 s each on 8 vCPUs (AMD EPYC).", "the free atom in r²SCAN, in our DFT code (1 atoms): 21 s on 8 vCPUs (AMD EPYC).", "the free atom in r²SCAN+rVV10, in our DFT code (1 atoms): 31 s on 8 vCPUs (AMD EPYC).", "the free atom in PBEsol, in our DFT code (1 atoms): 10 s on 8 vCPUs (AMD EPYC).", "the free atom in HSE06, in our DFT code (1 atoms): 35 s on 8 vCPUs (AMD EPYC).", "the free atom in DD-PBE0, in our DFT code (1 atoms): 75 s on 8 vCPUs (AMD EPYC).", "the guest's own crystal, relaxed in r²SCAN, in our DFT code (1 atoms): 8 s on 8 vCPUs (AMD EPYC).", "the guest's own crystal, relaxed in r²SCAN+rVV10, in our DFT code (1 atoms): 10 s on 8 vCPUs (AMD EPYC).", "the guest's own crystal, relaxed in PBEsol, in our DFT code (1 atoms): 7 s on 8 vCPUs (AMD EPYC)."]}